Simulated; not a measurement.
{"formula": "Mg3ZnO4", "space_group": "P4/mmm", "property": "surface energy and band edges", "of": {"face": "(1 1 0)", "termination": "Mg3ZnO4, with Mg3ZnO4 at 2.11 Å beneath it as cut"}, "method": {"name": "r²SCAN on a slab, with HSE06 for the band edges that are marked so", "program": "dft", "known_error": "In our tests on ten faces, ionisation energies were on average 0.4 eV off in HSE06 and 0.8 in r²SCAN, and up to 1.1 and 1.7 too low (MgO), and seven faces' affinities 0.3 and 0.4 eV off on average, and up to 0.9 and 1.2; the surface energy is untested."}, "notes": ["The band edges are the crystal's own, and leave out the face's states in the gap.", "The cut breaks 16.8 Mg–O (2.11 Å) and 5.6 Zn–O (2.11 Å) bonds per nm², for the two new faces together.", "The slab is bare and stoichiometric. A learned potential (PET-OMat) chose its cut and starting positions, from which r²SCAN relaxed it, with its middle held. A reconstruction may have been missed.", "The remaining notes are on the crystal's structure and ground state.", "The gap in r²SCAN is typically 20 to 30% too narrow, by our tests."], "structure": {"cell": {"a": 2.987, "c": 8.439}, "sites": [["Mg", "1a", 0, 0, 0], ["Mg", "2h", 0.5, 0.5, 0.2505], ["Zn", "1b", 0, 0, 0.5], ["O", "1c", 0.5, 0.5, 0], ["O", "1d", 0.5, 0.5, 0.5], ["O", "2g", 0, 0, 0.2476]], "relaxed_in": "r²SCAN", "starting_structure": "a calculated one from the Alexandria database", "slab": {"atoms": 64, "thickness_A": 16.9, "surface_cell": {"a": 4.22, "b": 8.44, "gamma": 90.0}}}, "values": {"surface_energy_J_per_m2": 1.02, "ionisation_energy_eV": 4.68, "electron_affinity_eV": 1.31, "ionisation_energy_hse06_eV": 5.49, "electron_affinity_hse06_eV": 0.96, "gap_at_face_eV": 2.91, "empty_surface_states_below_conduction_bottom_eV": 0.47, "tensile_surface_stress_averaged_over_directions_N_per_m": 3.7, "outer_atoms_move_out_from_slab_middle_A": {"Mg": -0.04, "O": 0.02, "Zn": 0.01}}, "ground_state": {"method": "r²SCAN", "program": "dft", "energy_above_hull_meV_per_atom": 24, "magnetic_order": "none"}, "run_times": {"this_property": ["The learned potential PET-OMat, first guess at the structure, which DFT may not use (8 atoms): 14 s on 4 vCPUs (Intel Xeon).", "The learned potential PET-OMat, screening and relaxations of candidate slabs, 3 runs (at most 128 atoms): from 27 s (1 face) to 2.2 min (13 faces) on 16 vCPUs, summing to 3.5 min.", "r²SCAN single point, 11 runs: from 5 s (8 atoms, 147 k-points) to 31 s (40 atoms, 9 k-points, cell with vacuum) on 4 vCPUs (AMD EPYC), summing to 2.3 min.", "r²SCAN single point, 7 runs (cell with vacuum): from 14 s (80 atoms, 3 k-points) to 51 s (128 atoms, 10 k-points) on 16 vCPUs (AMD EPYC), summing to 3.2 min.", "r²SCAN relaxation in a fixed cell (16 atoms, 36 k-points, cell with vacuum, 4 steps): 12 s on 4 vCPUs (AMD EPYC).", "r²SCAN relaxation in a fixed cell, 7 runs (cell with vacuum): from 7 s (24 atoms, 36 k-points, 3 steps) to 41 s (128 atoms, 4 k-points, 5 steps) on 16 vCPUs (AMD EPYC), summing to 2.3 min.", "r²SCAN single point with band energies, 4 runs (cell with vacuum): from 13 s (24 atoms, 49 k-points, bands at 38 k-points) to 91 s (64 atoms, 15 k-points, bands at 32 k-points) on 16 vCPUs (AMD EPYC), summing to 3.7 min.", "r²SCAN single point with band energies (8 atoms, 147 k-points, bands at 1 k-point): 6 s on 4 vCPUs (AMD EPYC).", "HSE06 single point with band energies (8 atoms, 147 k-points, bands at 3 k-points): 9 s on 16 vCPUs (AMD EPYC).", "HSE06 single point, 4 runs (cell with vacuum): from 19 s (16 atoms, 25 k-points) to 42 min (80 atoms, 3 k-points) on 16 vCPUs (AMD EPYC), summing to 51 min.", "Together these used 17 vCPU-hours.", "These runs were for 4 cuts of its faces together."]}}